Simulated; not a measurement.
{"formula": "Hf3InCN", "space_group": "P-3m1", "property": "Bader charges", "method": {"name": "r²SCAN, with Bader's analysis of the density", "program": "our DFT code", "known_error": "In our tests on over 100 crystals, our DFT code's and VASP's mean charges of an element differed by 0.01 e in the median, and by about 0.3 e at most, in perchlorates, where our DFT code's match a calculation with all the electrons."}, "notes": ["Sites are numbered by element in the order of the structure's list, and are given only where an element's atoms differ by 0.05 e or more.", "A Bader charge is not an oxidation state: in a salt it's usually smaller, and in an alloy it also counts how the atoms share the space.", "Our own script averages the atoms' charges, and gives any maximum of the density on a bond between two like atoms of a non-metal or metalloid to those atoms.", "Electrons between the atoms, as in an electride, count as an atom's unless the density has a maximum there.", "The values leave out spin–orbit coupling."], "structure": {"cell": {"a": 3.276, "c": 19.932}, "sites": [["Hf", "1a", 0, 0, 0], ["Hf", "1b", 0, 0, 0.5], ["Hf", "2d", "1/3", "2/3", 0.126], ["Hf", "2d", "1/3", "2/3", 0.3724], ["In", "2c", 0, 0, 0.2476], ["C", "2d", "1/3", "2/3", 0.5697], ["N", "2d", "1/3", "2/3", 0.9361]], "relaxed_in": "r²SCAN", "starting_structure": "a calculated one from the Open Quantum Materials Database"}, "values": {"mean_charges_e": {"Hf": 1.71, "In": -0.94, "C": -2.19, "N": -2.02}, "charges_of_unlike_sites_e": {"Hf1": 2.04, "Hf2": 1.96, "Hf3": 1.47, "Hf4": 1.67}, "mean_basin_volumes_Å3": {"Hf": 13.3, "In": 26.6, "C": 13.8, "N": 12.3}}, "ground_state": {"method": "r²SCAN", "program": "our DFT code", "energy_above_hull_meV_per_atom": 44, "magnetic_order": "none"}, "run_times": {"this_property": ["Our DFT code, r²SCAN single point with Bader charges (12 atoms, 450 k-points): 55 s on 4 vCPUs (Intel Xeon)."]}}